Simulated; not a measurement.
{"formula": "C6H6FeN3O2S", "space_group": "P-1", "property": "refractive index and optical absorption", "method": {"name": "r²SCAN+rVV10 by independent particles, moved to HSE06's gap, without excitons, local fields, phonons or spin–orbit coupling", "program": "dft", "known_error": "In our tests on three crystals of molecules or rare-gas atoms the refractive index was 6 to 9% too high, partly because their relaxed cells are denser than the measured ones."}, "notes": ["The onsets rest on HSE06's gap, which is too narrow in such crystals, and leave out excitons, which lower a real edge and so take back much of that error, or reverse it. In our two tests, that gap lay 0.3 and 0.4 eV above the measured edge of absorption.", "Coordinates of k are in the reciprocal axes of the conventional cell."], "caution": "Some of these results are doubtful; see the notes after them.", "values": {"refractive_index_at_long_wavelengths": 2.18, "electronic_permittivity": 4.75, "refractive_index_at_589_nm": 2.43, "refractive_index_at_589_nm_by_polarisation": {"at 7° from b": 1.9, "at 36° from c": 2.62, "at 38° from a": 2.69}, "birefringence_at_long_wavelengths": 0.6, "birefringence_at_589_nm": 0.789, "abbe_number": null, "onset_of_direct_absorption_at_1_per_μm_eV": 2.44, "onset_above_band_gap_eV": 0.08, "onset_of_direct_absorption_at_10_per_μm_eV": 2.82, "direct_absorption_at_589_nm_per_μm": 0, "efficiency_of_an_ideal_solar_cell_0.5_μm_thick_by_direct_absorption_percent": 12.7}, "structure": {"cell": {"a": 6.343, "b": 6.827, "c": 10.463, "alpha": 73.65, "beta": 86.89, "gamma": 71.43}, "sites": [["Fe", "2i", 0.1132, 0.4719, 0.3957], ["C", "2i", 0.2749, 0.0766, 0.6834], ["C", "2i", 0.2769, 0.7486, 0.0254], ["C", "2i", 0.3581, 0.8618, 0.8983], ["C", "2i", 0.3509, 0.0423, 0.2356], ["C", "2i", 0.4189, 0.1478, 0.1152], ["C", "2i", 0.4936, 0.0728, 0.6598], ["O", "2i", 0.0925, 0.503, 0.8391], ["O", "2i", 0.4387, 0.5811, 0.65], ["N", "2i", 0.0221, 0.5177, 0.7354], ["N", "2i", 0.2074, 0.9738, 0.7975], ["N", "2i", 0.3775, 0.4442, 0.3817], ["H", "2i", 0.1964, 0.6397, 0.0065], ["H", "2i", 0.1783, 0.0472, 0.2475], ["H", "2i", 0.1524, 0.863, 0.0681], ["H", "2i", 0.3013, 0.2368, 0.0317], ["H", "2i", 0.4135, 0.6571, 0.0988], ["H", "2i", 0.4576, 0.8444, 0.4351], ["S", "2i", 0.0491, 0.2188, 0.5605]], "relaxed_in": "r²SCAN+rVV10", "starting_structure": "a measured one from the Crystallography Open Database"}, "ground_state": {"method": "r²SCAN+rVV10", "program": "dft", "energy_above_hull_meV_per_atom": 400, "magnetic_order": "none"}, "notes_on_the_results": {"notes": ["Every transition is moved up by 0.69 eV, which makes the least direct gap 2.41 eV, as in HSE06. The band gap in HSE06 is 2.36 eV, and without phonons nothing is absorbed between the two.", "The transition across r²SCAN+rVV10's least direct gap, at the zone-boundary point k = (0.5, 0, −0.5), is forbidden or nearly so: its Kane energy 2|p|²/m is under 0.01 eV. The first transition at that point whose mean Kane energy is 1 eV or more lies 2.15 eV higher.", "Some polarisation reaches 1 per μm at 2.41 eV, and at 3.19 eV all of them do, a spread of 0.78 eV. The first polarisation lies at 28° from b and the last at 36° from b, 59° apart. In between, the strongest absorption falls back to 2.0 per μm, at 2.54 eV.", "Up to 9 eV, the mean ε₂, smoothed by 0.1 eV, has 5 peaks, of which the lowest in energy and the most prominent are 4.2 at 3.0 eV, 6.3 at 3.7 eV, 5.4 at 4.8 eV and 6.8 at 5.2 eV.", "The mean index rises by 0.4402 from 656 to 486 nm, for an Abbe number of 3.2, which doesn't count, since the crystal absorbs at or near those wavelengths.", "Sunlight (AM1.5G) offers 8.0 mA/cm² above the band gap of 2.36 eV, of which a film 500 nm thick on a mirror, with no reflection at its front, absorbs 6.7. With only the radiative loss of a perfect absorber with that gap, a film's efficiency would be 12.7%.", "If this gap lies between the filled and the empty d levels of Fe, HSE06 may overstate it, since in pyrite it sets such levels over 1 eV farther apart than GW does (Zhang and Jiang, 2021, Front. Chem. 9, 747972). The onsets would then be too high, and the index too low.", "The remaining notes are on the crystal's structure and ground state.", "Its volume ends 5% smaller than in the measured structure from which it began. The calculation leaves out thermal and zero-point expansion.", "In our tests on crystals of molecules, so narrow a gap in r²SCAN+rVV10 was typically 40 to 50% narrower than HSE06's."]}, "run_times": {"this_property": ["HSE06 single point with band energies (38 atoms, 24 k-points, bands at 4 k-points): 27 s on 16 vCPUs (AMD EPYC).", "r²SCAN+rVV10 single point with independent-particle optics (38 atoms, 48 k-points, 24-point k-mesh for the optics, 186 bands, k·p interpolation between the k-points): 36 s on 16 vCPUs (AMD EPYC).", "r²SCAN+rVV10 single point with independent-particle optics (38 atoms, 48 k-points, 1 k-point for the optics, 61 empty bands): 29 s on 16 vCPUs (AMD EPYC).", "Together these used 25 vCPU-minutes."]}}